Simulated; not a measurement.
{"formula": "NaTlBr2", "space_group": "R-3m", "property": "orbital make-up of the electronic states", "method": {"name": "r²SCAN+rVV10, with Löwdin's projections of the states", "program": "our DFT code", "known_error": "In our tests on 61 crystals, our DFT code and VASP agreed within 0.05 eV on a centre and 1 point on a share nine times in ten, but another choice of orbitals often changes a share by 10 to 60% of itself, and typically moves a centre by 0.1 eV, or by 0.3 for an early metal's d and 0.7 for a metal's p."}, "notes": ["Our DFT code projects the states on free atoms' orbitals, made orthogonal by Löwdin's method, and our own script averages over energy, so counts and shares are approximate.", "A shell's centre is the mean energy of the middle 80% of its filled states, over all its element's atoms, and its marks are the means around their 10% and 90% points. Its count includes its share of the bonds, so a formally empty shell has one too.", "Energies are from the valence-band top, and states are counted down to −17 eV. A shell may have gaps between its marks, so its centre is a mean and needn't be a level. Weight in a distant band can pull a mark far out, and the centre too.", "The shares of the highest filled and the lowest empty state are means over any states that are degenerate with them. Those within 0.3 eV can differ, since a flatter band nearby can outweigh that state.", "The rest of the states lies in shells that aren't named, such as most elements' outer s, or in no orbital, as between the atoms. Most metals' empty p shells aren't projected on, so their neighbours' counts and shares take in part of that weight.", "These states are calculated without spin–orbit coupling, which would split Br 4p and Tl 6p.", "The remaining notes are on the crystal's structure and ground state.", "Without spin–orbit coupling, the gap in r²SCAN+rVV10 of a halide of Tl or Pb is typically about 10% too narrow.", "With spin–orbit coupling a gap in r²SCAN+rVV10 is usually too narrow, so it needn't be nearer the real one than the gap without."], "values": {"filled_shells": {"Tl 6s": {"electrons_per_atom": 1.9, "centre_eV": -3.72, "lower_mark_eV": -5.0, "upper_mark_eV": -0.6}, "Tl 6p": {"electrons_per_atom": 0.8, "centre_eV": null, "lower_mark_eV": null, "upper_mark_eV": -1.7}, "Br 4p": {"electrons_per_atom": 5.5, "centre_eV": -1.83, "lower_mark_eV": -3.1, "upper_mark_eV": -0.9}}, "shares_within_0.3_eV_of_the_valence_band_top_percent": {"Br 4p": 74, "Tl 6s": 24, "the rest": 1}, "shares_within_0.3_eV_of_the_conduction_band_bottom_percent": {"Tl 6p": 74, "Br 4p": 14, "the rest": 12}, "shares_of_the_highest_filled_state_percent": {"Br 4p": 76, "Tl 6s": 23, "the rest": 1}, "shares_of_the_lowest_empty_state_percent": {"Tl 6p": 75, "Br 4p": 13, "the rest": 11}}, "structure": {"cell": {"a": 4.321, "c": 22.625}, "sites": [["Na", "3a", 0, 0, 0], ["Tl", "3b", 0, 0, 0.5], ["Br", "6c", 0, 0, 0.2616]], "relaxed_in": "r²SCAN+rVV10", "starting_structure": "a calculated one from the Alexandria database"}, "ground_state": {"method": "r²SCAN+rVV10", "program": "our DFT code", "energy_above_hull_meV_per_atom": 28, "magnetic_order": "none"}, "notes_on_the_results": {"notes": ["Part of Tl 6p lies far down, among the s bands, which pull its lower mark down to −14.0 eV, and can pull its centre too, which comes out at −4.16 eV, so neither is given as a value."]}, "run_times": {"this_property": ["Our DFT code, r²SCAN+rVV10 single point with density of states (4 atoms, 7×7×7 k-mesh, 15×15×15 k-mesh for the density of states): 7 s on 16 vCPUs (AMD EPYC)."]}}